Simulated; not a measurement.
{"material": "amorphous Nb₀.₈Ga₀.₂O₂.₃ on Si", "family": "amorphous insulators on silicon, germanium and other cubic channels", "design": {"channel": "Si", "host": "Nb", "guest": "Ga", "share": 0.2, "nitrogen": 0}, "what": "one cell of amorphous Nb₀.₈Ga₀.₂O₂.₃", "formula": "Ga6Nb24O69", "method": "Quenched from the melt with the learned potential PET-MAD, which also gave the vibrations, and relaxed with its cell in r²SCAN (our DFT code). The gap with vibrations is from one snapshot, so its difference from the gap at rest is noisy. A gap is at Γ. It passes over one filled level for every 20 anions, and up to as many empty ones that are spread over fewer than ten atoms. Our DFT code is version 0.2.0, and VASP is version 6.6.1, in our patched build r10. PET-MAD gives forces in two ways, as the gradient of its energy and by a quicker direct prediction, which needn't agree with it. This cell was quenched with the gradient, and the glasses in the method's own check against measurements with the direct forces. The optical permittivity is from r²SCAN in VASP.", "check_against_measurements": {"summary": "This method failed its check, against internal photoemission from one group on 12 channels and photoemission from seven groups on silicon. Between channels, a change in the insulator's conduction edge over the channel's valence edge was 0.68 eV off (root mean square), where 0.5 was allowed and predicting no change gives 0.70. A change of insulator was 0.69 eV off for electrons, against 0.64, and 0.87 for holes, against 0.92. Without silica, both were about twice as far off as predicting no change. Against internal photoemission, the conduction edges of insulators other than silica lay 0.5 eV too low on silicon, on average, and 0.5 eV too high on germanium. Barriers for holes were 0.7 eV too high on average, and Al₂O₃'s and HfO₂'s on silicon 0.9 to 2.3 eV too high. Nine of the alloy channels weren't compared, SiGe among them. The channel's gap, which the barrier for electrons subtracts, is unchecked, as are the density, the permittivity and the bonds.", "properties": {}}, "caveats": ["By our own rule, a cell is partly crystallised if its cations' strongest Bragg peak is over half a perfect crystal's. Glassy ones have 0.15 to 0.4 of it, and some lie between.", "The hybrid's gaps of these glasses can miss those of real films by about 2 eV either way. Silica's is 9.9 eV against a measured 8.9 (Afanas'ev and Stesmans, 2000)."], "quench_ps": 13.8, "partly_crystallised": false, "density_g_cm3": 4.211, "optical_permittivity_zz": 4.024, "gap_ev": {"r2scan": 3.488, "hse06": 4.508, "dielectric_dependent_pbe0": 5.26, "dielectric_dependent_pbe0_with_vibrations": 4.969}, "cations": {"Ga": {"anions_around": 4.333, "median_bond_angstrom": 1.868}, "Nb": {"anions_around": 5.583, "median_bond_angstrom": 1.965}}, "largest_force_left_ev_angstrom": 0.04, "structure_from_learned_potential": {"lattice_angstrom": [[11.488, 0.0, 0.0], [0.0, 11.488, 0.0], [0.0, 0.0, 11.488]], "sites_fractional": [["O", 0.4532, 0.3222, 0.566], ["Nb", 0.412, 0.3036, 0.7533], ["Nb", 0.1179, 0.1362, 0.4921], ["Nb", 0.8171, 0.3823, 0.5766], ["O", 0.3192, 0.9558, 0.6598], ["O", 0.8682, 0.9491, 0.2416], ["O", 0.2387, 0.7077, 0.7418], ["Nb", 0.9235, 0.6416, 0.7279], ["Ga", 0.4975, 0.6141, 0.6181], ["O", 0.8456, 0.9341, 0.9776], ["O", 0.7074, 0.1357, 0.9135], ["O", 0.1823, 0.1463, 0.6612], ["Nb", 0.8931, 0.9415, 0.5983], ["Nb", 0.6327, 0.181, 0.2041], ["O", 0.3879, 0.4123, 0.3824], ["O", 0.2762, 0.3588, 0.6803], ["O", 0.0201, 0.695, 0.8569], ["O", 0.4389, 0.9072, 0.0761], ["Nb", 0.037, 0.2201, 0.7381], ["O", 0.7572, 0.36, 0.8424], ["Nb", 0.0504, 0.1629, 0.017], ["Ga", 0.1219, 0.8565, 0.4147], ["O", 0.5872, 0.612, 0.7495], ["O", 0.2774, 0.6528, 0.1949], ["O", 0.6743, 0.7905, 0.1076], ["O", 0.906, 0.1856, 0.0872], ["O", 0.9392, 0.1889, 0.8749], ["O", 0.4051, 0.1374, 0.7652], ["O", 0.7976, 0.5429, 0.1448], ["Nb", 0.8278, 0.8611, 0.1171], ["O", 0.8178, 0.5944, 0.8832], ["O", 0.0668, 0.3639, 0.7621], ["Nb", 0.3386, 0.2609, 0.0661], ["O", 0.6172, 0.3768, 0.2886], ["O", 0.3122, 0.0976, 0.9922], ["O", 0.0007, 0.8514, 0.5095], ["O", 0.0513, 0.6054, 0.3038], ["Nb", 0.267, 0.0498, 0.7927], ["O", 0.9161, 0.4019, 0.9946], ["O", 0.6097, 0.8899, 0.8829], ["O", 0.5047, 0.1535, 0.3195], ["O", 0.5333, 0.5692, 0.1998], ["Nb", 0.1585, 0.7932, 0.8492], ["O", 0.8055, 0.9869, 0.7283], ["O", 0.0487, 0.6115, 0.6325], ["O", 0.3518, 0.3156, 0.9011], ["Ga", 0.8573, 0.0681, 0.3474], ["O", 0.8937, 0.2621, 0.6431], ["O", 0.7554, 0.1803, 0.311], ["Ga", 0.2114, 0.6293, 0.596], ["O", 0.298, 0.1978, 0.2177], ["O", 0.4473, 0.6819, 0.9905], ["Nb", 0.3551, 0.0967, 0.3353], ["O", 0.153, 0.2736, 0.0544], ["O", 0.1832, 0.8006, 0.0321], ["O", 0.0053, 0.1229, 0.3786], ["O", 0.49, 0.2362, 0.0997], ["O", 0.0818, 0.3663, 0.2668], ["O", 0.1067, 0.8304, 0.2619], ["Nb", 0.2636, 0.9551, 0.069], ["O", 0.2953, 0.9119, 0.8861], ["O", 0.0689, 0.5734, 0.0655], ["O", 0.8621, 0.7727, 0.6718], ["O", 0.3537, 0.5477, 0.5973], ["O", 0.3465, 0.4329, 0.0934], ["Nb", 0.7989, 0.2557, 0.9646], ["Nb", 0.5462, 0.3996, 0.4353], ["Nb", 0.4012, 0.5795, 0.1163], ["O", 0.8103, 0.5172, 0.6716], ["O", 0.2047, 0.9977, 0.4403], ["Ga", 0.7382, 0.9874, 0.8678], ["O", 0.898, 0.4277, 0.4437], ["O", 0.4761, 0.7685, 0.5806], ["Nb", 0.3644, 0.8697, 0.5343], ["O", 0.5464, 0.3894, 0.7761], ["Nb", 0.664, 0.5, 0.8409], ["O", 0.1895, 0.5086, 0.4722], ["Nb", 0.908, 0.5531, 0.0266], ["O", 0.1375, 0.1334, 0.8619], ["O", 0.431, 0.9594, 0.4208], ["Nb", 0.1123, 0.6919, 0.1763], ["O", 0.9363, 0.7411, 0.1122], ["O", 0.8022, 0.9911, 0.479], ["O", 0.2368, 0.7635, 0.4922], ["O", 0.6775, 0.3261, 0.5266], ["O", 0.6101, 0.5032, 0.9901], ["O", 0.106, 0.918, 0.7726], ["Nb", 0.5449, 0.8167, 0.0087], ["O", 0.1069, 0.0204, 0.0744], ["O", 0.2904, 0.1968, 0.4533], ["O", 0.7042, 0.3071, 0.0947], ["Nb", 0.2904, 0.3738, 0.5147], ["Nb", 0.0533, 0.4553, 0.3815], ["Ga", 0.6584, 0.4626, 0.1512], ["O", 0.5771, 0.5435, 0.4931], ["O", 0.2969, 0.9769, 0.2241], ["O", 0.6583, 0.0458, 0.1388], ["O", 0.1179, 0.3078, 0.498], ["O", 0.9986, 0.0729, 0.6019]]}, "structure_after_r2scan": {"lattice_angstrom": [[11.255, -0.451, 0.041], [-0.451, 11.579, 0.263], [0.041, 0.263, 11.377]], "sites_fractional": [["O", 0.4464, 0.3393, 0.5732], ["Nb", 0.3944, 0.3099, 0.7507], ["Nb", 0.1137, 0.1406, 0.4644], ["Nb", 0.8147, 0.3484, 0.6341], ["O", 0.3333, 0.9554, 0.6512], ["O", 0.851, 0.9327, 0.2419], ["O", 0.254, 0.7044, 0.7536], ["Nb", 0.9167, 0.6439, 0.73], ["Ga", 0.5089, 0.6201, 0.6131], ["O", 0.863, 0.9438, 0.9821], ["O", 0.7128, 0.1299, 0.9194], ["O", 0.1501, 0.123, 0.6401], ["Nb", 0.8905, 0.9262, 0.5896], ["Nb", 0.6347, 0.2034, 0.2308], ["O", 0.3959, 0.428, 0.3825], ["O", 0.2534, 0.3506, 0.6765], ["O", 0.0247, 0.678, 0.8712], ["O", 0.444, 0.8981, 0.0569], ["Nb", 0.9918, 0.1678, 0.7187], ["O", 0.7661, 0.3558, 0.8231], ["Nb", 0.0466, 0.1436, 0.0131], ["Ga", 0.1378, 0.8631, 0.4081], ["O", 0.5934, 0.6151, 0.7494], ["O", 0.2877, 0.6551, 0.2144], ["O", 0.6782, 0.789, 0.0926], ["O", 0.9024, 0.1756, 0.087], ["O", 0.94, 0.1991, 0.8785], ["O", 0.378, 0.1471, 0.7609], ["O", 0.8074, 0.5482, 0.1335], ["Nb", 0.8411, 0.8477, 0.1133], ["O", 0.8183, 0.5995, 0.8829], ["O", 0.0013, 0.3198, 0.6784], ["Nb", 0.3426, 0.2698, 0.0726], ["O", 0.6424, 0.3945, 0.2986], ["O", 0.3294, 0.1081, 0.0222], ["O", 0.0094, 0.8693, 0.5027], ["O", 0.0477, 0.6116, 0.32], ["Nb", 0.2427, 0.0372, 0.7645], ["O", 0.9212, 0.409, 0.9826], ["O", 0.6301, 0.8911, 0.8643], ["O", 0.5092, 0.2028, 0.357], ["O", 0.5378, 0.5638, 0.1902], ["Nb", 0.1693, 0.7829, 0.856], ["O", 0.8751, 0.9999, 0.7443], ["O", 0.0507, 0.627, 0.6409], ["O", 0.3522, 0.3253, 0.9064], ["Ga", 0.8513, 0.0513, 0.3438], ["O", 0.816, 0.1943, 0.6733], ["O", 0.7641, 0.1727, 0.3261], ["Ga", 0.215, 0.6291, 0.6005], ["O", 0.2939, 0.2054, 0.2328], ["O", 0.4474, 0.6746, 0.9834], ["Nb", 0.3627, 0.113, 0.3473], ["O", 0.1507, 0.2577, 0.0502], ["O", 0.1981, 0.7909, 0.0341], ["O", 0.0118, 0.1024, 0.3436], ["O", 0.4936, 0.2817, 0.1228], ["O", 0.0083, 0.3843, 0.2612], ["O", 0.1262, 0.8375, 0.2554], ["Nb", 0.274, 0.9588, 0.0798], ["O", 0.2841, 0.9322, 0.8873], ["O", 0.0838, 0.5721, 0.079], ["O", 0.8495, 0.7757, 0.6737], ["O", 0.3566, 0.553, 0.6014], ["O", 0.322, 0.4397, 0.0985], ["Nb", 0.804, 0.2578, 0.9698], ["Nb", 0.5596, 0.4061, 0.4425], ["Nb", 0.3959, 0.5799, 0.1227], ["O", 0.8109, 0.522, 0.6791], ["O", 0.2129, 0.0101, 0.4312], ["Ga", 0.7629, 0.9972, 0.8628], ["O", 0.8962, 0.4087, 0.4893], ["O", 0.4992, 0.7764, 0.5781], ["Nb", 0.3865, 0.8717, 0.5318], ["O", 0.5464, 0.3867, 0.7711], ["Nb", 0.6658, 0.4961, 0.8305], ["O", 0.1801, 0.5111, 0.4834], ["Nb", 0.9246, 0.558, 0.0191], ["O", 0.1187, 0.1117, 0.8488], ["O", 0.4498, 0.9747, 0.42], ["Nb", 0.1225, 0.6893, 0.188], ["O", 0.9538, 0.7399, 0.1101], ["O", 0.7853, 0.9579, 0.4762], ["O", 0.2455, 0.7711, 0.4932], ["O", 0.6738, 0.3385, 0.5522], ["O", 0.6164, 0.489, 0.9831], ["O", 0.1113, 0.8935, 0.7546], ["Nb", 0.5494, 0.8138, 0.9906], ["O", 0.1108, 0.0064, 0.0734], ["O", 0.2944, 0.2037, 0.4657], ["O", 0.7169, 0.3105, 0.1005], ["Nb", 0.2878, 0.3858, 0.5081], ["Nb", 0.0281, 0.4506, 0.3913], ["Ga", 0.6605, 0.4654, 0.1444], ["O", 0.5874, 0.5525, 0.4923], ["O", 0.3224, 0.9882, 0.2288], ["O", 0.6048, 0.0721, 0.1678], ["O", 0.1232, 0.3091, 0.4513], ["O", 0.9651, 0.0918, 0.5576]]}, "run_times": ["r²SCAN and HSE06 on the channel's crystal in our DFT code (8 atoms): 26 s on 16 vCPUs (Intel Xeon).", "melt and quench of the insulator on the channel with PET-MAD, 10 runs (216 atoms): 612 to 1,655 s each on 16 vCPUs (AMD EPYC, Intel Xeon).", "r²SCAN relaxation of the stack in our DFT code, 10 runs (216 atoms): 164 to 648 s each on 16 vCPUs (AMD EPYC, Intel Xeon).", "melt, quench and vibrations of the glass with PET-MAD, on its energy's gradient, 6 runs (99 atoms): 2,576 to 3,995 s each on 4 vCPUs (AMD EPYC).", "r²SCAN relaxation of the glass in our DFT code, 6 runs (99 atoms): 211 to 701 s each on 16 vCPUs (AMD EPYC, Intel Xeon).", "levels of the glass in our DFT code, once with HSE06 and twice with dielectric-dependent PBE0, 6 runs (99 atoms): 217 to 633 s each on 16 vCPUs (AMD EPYC, Intel Xeon)."]}